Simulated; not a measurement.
{"formula": "LiCoO2", "space_group": "R-3m", "property": "the elastic constants, and the bulk, shear and Young's moduli", "method": {"name": "small strains, starting from the crystal as relaxed in AM05", "program": "VASP 6.6.1", "run_in": "AM05", "as_run": ["VASP strained the relaxed crystal, in AM05."], "by_quantity": ["bulk modulus: AM05, Hill's mean"], "in_general": "The cell is strained slightly along each independent direction, its atoms are relaxed, and the elastic constants are read from the stresses, in the ground state's own method and magnetic order. The moduli are Hill's means for a dense polycrystal at 0 K. They say how a perfect crystal gives at first, and nothing of when it yields or breaks. Our DFT code, VASP or ABINIT gives the forces and stresses, and our own scripts fit the constants to them. Outside our DFT code they also relax the atoms, and they correct VASP's stress for its cutoff."}, "notes": ["VASP strained the relaxed crystal, in AM05."], "structure": {"cell": {"a": 2.818, "c": 13.854}, "sites": [["Li", "3a", 0, 0, 0], ["Co", "3b", 0, 0, 0.5], ["O", "6c", 0, 0, 0.2386]], "relaxed_in": "AM05", "starting_structure": "a measured one from the Crystallography Open Database"}, "values": {"bulk_modulus_in_GPa": 153, "shear_modulus_in_GPa": 89, "Young's_modulus_in_GPa": 223}, "notes_on_the_results": {"notes": ["Elastic constants in GPa (atoms relaxed under strains of about 1%, x along a and y in the plane of a and b): C₁₁ = 360, C₁₂ = 107, C₁₃ = 68.4, C₃₃ = 219, C₄₄ = 58.2, C₁₄ = −2.8.", "A polycrystal, by Hill's mean: bulk modulus 153 GPa, shear modulus 88.8 GPa, Young's modulus 223 GPa, Poisson's ratio 0.26."]}, "run_times": {"this_calculation": ["The learned potential PET-OMat, finite-difference Hessian to precondition DFT's relaxation, 4 runs (4 atoms): 8 to 9 s each on 4 vCPUs (AMD EPYC), summing to 33 s.", "VASP, AM05 relaxation in a fixed cell for the elastic constants, 4 runs (4 atoms, 1,728 k-points, 3 steps): 59 s to 2.1 min each on 16 vCPUs, summing to 5.8 min.", "Together these used 95 vCPU-minutes."]}}